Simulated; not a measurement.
{"material": "amorphous Ge₄₁Te₅₉", "nominal_atomic_percent": {"Ge": 41.0, "Te": 59.0}, "how_its_cells_were_made": "A learned potential (a NEP) cooled 6 melts of about 100 atoms (starting temperature 1200 K) at 0.7 to 6.3 K/ps, under 0.3 GPa, and another, PET-MAD, annealed them. VASP, in r²SCAN+rVV10 without spin, then relaxed each glass's atoms and volume at 0 K. The melts were cooled under a load, which was chosen to bring six trial glasses near their measured densities. So fast a quench leaves more disorder than a real glass has, and the composition may really crystallise or unmix.", "remarks": ["Some of these results are doubtful; see the notes after them."], "cell": "Number 4 of 5. One cell's values scatter about the glass's.", "atoms_in_the_cell": {"Ge": 41, "Te": 59}, "structure": {"method": "A learned potential's quench, last relaxed in r²SCAN+rVV10 by our DFT code.", "cubic_cell_side_angstrom": 14.544, "positions_angstrom": {"Ge": [[13.14, 0.82, 9.3], [9.95, 4.97, 4.72], [10.0, 1.04, 4.24], [13.55, 13.76, 4.54], [13.42, 3.16, 4.47], [8.52, 3.75, 1.28], [3.71, 3.84, 12.45], [4.96, 5.79, 1.31], [7.5, 12.75, 3.35], [3.53, 10.21, 14.13], [1.52, 3.72, 1.23], [13.73, 4.99, 8.64], [2.37, 1.49, 4.49], [12.9, 10.13, 9.52], [11.73, 13.46, 12.55], [2.86, 10.7, 8.99], [5.25, 13.42, 4.34], [8.9, 7.87, 1.03], [7.07, 8.73, 6.23], [6.74, 6.19, 9.39], [0.23, 11.65, 1.03], [10.42, 10.98, 5.2], [0.66, 11.3, 11.78], [4.09, 13.23, 7.66], [6.59, 3.39, 4.82], [1.63, 7.48, 1.82], [4.52, 2.46, 10.32], [12.46, 9.78, 2.23], [4.54, 12.97, 11.34], [3.48, 7.48, 7.61], [4.72, 1.75, 1.28], [12.64, 5.66, 1.98], [10.43, 7.61, 7.84], [0.74, 1.24, 7.99], [5.74, 9.4, 2.23], [7.43, 11.83, 13.85], [7.42, 5.65, 12.62], [8.12, 0.29, 11.94], [3.28, 5.69, 9.38], [10.54, 11.55, 1.67], [11.14, 3.77, 11.82]], "Te": [[0.19, 1.52, 2.73], [7.08, 1.33, 9.68], [0.77, 3.59, 6.79], [9.24, 10.02, 7.51], [7.17, 1.64, 2.91], [8.99, 2.77, 6.08], [5.07, 11.71, 1.26], [3.69, 8.11, 3.54], [9.71, 5.78, 13.99], [2.74, 0.54, 9.66], [13.25, 6.0, 14.02], [14.03, 9.72, 4.43], [11.07, 7.61, 2.91], [8.95, 13.27, 5.54], [1.64, 9.2, 7.17], [13.56, 3.15, 13.07], [1.39, 11.57, 3.45], [3.29, 14.2, 2.71], [14.36, 9.01, 0.37], [5.11, 0.77, 6.14], [4.19, 6.09, 5.57], [6.15, 8.07, 0.01], [4.67, 11.26, 5.62], [8.35, 6.29, 6.97], [0.28, 5.8, 3.45], [8.24, 4.1, 10.58], [0.47, 12.1, 9.3], [12.52, 6.77, 6.6], [3.67, 3.68, 2.92], [6.31, 12.99, 9.26], [5.93, 14.32, 13.32], [8.73, 13.65, 1.15], [12.23, 1.16, 5.9], [5.27, 10.51, 12.08], [11.73, 3.04, 9.19], [10.76, 7.45, 10.45], [9.01, 12.43, 11.52], [8.04, 10.08, 3.36], [6.07, 3.81, 14.18], [11.24, 3.45, 2.54], [2.68, 6.12, 14.33], [4.77, 6.57, 11.41], [1.21, 13.97, 6.13], [1.48, 4.34, 10.68], [12.7, 10.73, 12.22], [12.56, 13.25, 0.7], [12.65, 11.83, 6.52], [14.33, 7.89, 10.3], [4.89, 3.99, 8.14], [8.13, 8.07, 11.0], [1.97, 12.59, 13.72], [2.08, 9.06, 11.31], [2.53, 1.92, 13.9], [7.66, 5.55, 3.22], [11.44, 13.4, 8.76], [5.52, 8.85, 8.55], [9.86, 9.97, 14.12], [10.03, 1.59, 13.15], [13.99, 0.47, 11.79]]}}, "density": {"method": "The volume that VASP's r²SCAN+rVV10 gave after the learned potential's quench.", "known_error": "It was about 4% under the measured density in 32 chalcogenide glasses and films.", "g_per_cm3": 5.67}, "thermal_conductivity": {"method": "Calculated by the harmonic theory of Allen and Feldman, in r²SCAN+rVV10 without spin, by our plane-wave PAW DFT code. That relaxed the cell's atoms again at its volume, to 0.003 eV/Å, and found its force constants by perturbation theory, at 300 eV and Γ. They were interpolated to 4×4×4 wavevectors. The long-ranged forces of the Born charges are left out in this cell, where the filled and empty levels at that k-point, which may be a defect's, lie within 0.5 eV, and the levels there are smeared by 0.05 eV. A mode's diffusivity sums its couplings to the others by the heat flux, and we gave that sum's delta function a Gaussian's standard deviation of 0.31 meV, which is four spacings of the lower half of the modes. The modes have Bose–Einstein statistics, and the structure is frozen at every temperature. Anharmonicity, the long free paths of sound waves, any electrons' heat and a film's interfaces are left out.", "known_error": "It usually reads low, and it failed its check on changes. For about 35 chalcogenide glasses and films at room temperature, it gave a median of about 0.75 of the measured value, and 0.6 to 1.15 for eight in ten. Most bulk selenides read about 0.7, as did Ge₂Sb₂Te₅, the best-measured film, while one laboratory's films and two Te-rich glasses mostly read high. It followed the changes among bulk Ge–Ga–Se glasses, but among like tellurides it did worse than assuming none. Other temperatures are unchecked, and many such glasses soften or crystallise below 600 K.", "at_300_k_w_per_m_k": 0.176, "along_x_y_and_z_at_300_k_w_per_m_k": [0.19, 0.165, 0.173], "by_temperature_w_per_m_k": {"100 K": 0.163, "150 K": 0.171, "200 K": 0.174, "250 K": 0.175, "300 K": 0.176, "400 K": 0.177, "500 K": 0.177, "600 K": 0.177}}, "notes_on_the_results": {"remarks": ["4 of the 6 melts showed Bragg peaks at first, and ended amorphous only when cooled again, faster.", "1 of the 6 melts ended with crystallites or stacked layers, and is left out."]}, "run_times": ["r²SCAN+rVV10 relaxation, perturbation theory and Allen–Feldman sums in our DFT code (100 atoms): 917 s on 16 vCPUs (AMD EPYC)."]}